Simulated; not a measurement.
{"formula": "VSe2", "space_group": "C2/m", "property": "a calculation that gave no result", "of": "the optical frequencies, with the atoms that move in each", "method": {"name": "lattice dynamics at Γ, starting from the crystal as relaxed in MS2", "program": "VASP 6.6.1", "in_general": "The harmonic frequencies at the zone centre of the primitive cell are calculated in the ground state's own method and magnetic order, for a metal or an insulator. They leave out the longitudinal shift, anharmonicity and the rest of the zone, so they can't show that a crystal is stable. Against 15 or more crystals' measurements, r²SCAN's and HSE06's highest frequency was typically 2 or 3% off, more if soft. Our DFT code gives the force constants, or VASP the forces on displaced atoms, from which our own scripts take them. The scripts impose the crystal's symmetry and the acoustic sum rule, and find the modes."}, "notes": ["Its times may leave out other runs that it had begun."], "structure": {"cell": {"a": 5.734, "b": 3.522, "c": 6.469, "beta": 90.18}, "sites": [["V", "2a", 0, 0, 0], ["Se", "4i", 0.3341, 0, 0.7622]], "relaxed_in": "MS2", "starting_structure": "a calculated one from the Materials Project"}, "notes_on_the_results": {"notes": ["The electrons did not reach self-consistency in VASP."]}, "run_times": {"this_calculation": ["VASP, MS2 forces in one displaced cell for Γ phonons, 2 runs (3 atoms, 3,240 k-points, spin-polarised): 21 to 39 min each on 16 vCPUs.", "VASP, MS2 forces in one displaced cell for Γ phonons, with its SCF unconverged (3 atoms, 3,240 k-points, spin-polarised): 5.6 h on 16 vCPUs (AMD EPYC).", "Together these used 106 vCPU-hours."]}}